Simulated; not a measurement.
{"formula": "BaSi2", "space_group": "Pnma", "property": "band gap under pressure", "method": {"name": "r²SCAN, from cells of slightly less and more volume with the shape and atoms relaxed, at 0 K", "program": "dft", "known_error": "In our tests of r²SCAN on nine mostly stiff crystals without moments, the gap's dE/d ln V was on average 1.0 eV from the measured one and its dE/dP 7 meV per GPa, though a soft crystal's error per GPa can be many times that."}, "caution": "The crystal's structure or ground state is in some doubt; see the notes after the results.", "values": {"gap_slope_with_pressure_meV_per_GPa": -64.0, "gap_slope_with_log_volume_eV": 2.16, "least_direct_gap_slope_with_log_volume_eV": 1.87, "hydrostatic_bulk_modulus_GPa": 33.7}, "measured": ["The measured bulk modulus is 27.9 GPa (quoted by Wang et al., Physical Review B, 2015).", "Crystals usually soften as they warm, so a modulus that is measured at room temperature tends to lie below the true one at 0 K.", "Measured: bulk modulus 27.94 GPa (powder, high-pressure X-ray diffraction)."], "structure": {"cell": {"a": 9.019, "b": 6.762, "c": 11.604}, "sites": [["Ba", "4c", 0.0142, 0.25, 0.1922], ["Ba", "4c", 0.3418, 0.25, 0.9047], ["Si", "4c", 0.1981, 0.25, 0.4668], ["Si", "4c", 0.4141, 0.25, 0.5897], ["Si", "8d", 0.1948, 0.0733, 0.6446]], "relaxed_in": "r²SCAN", "starting_structure": "a measured one from the Crystallography Open Database"}, "ground_state": {"method": "r²SCAN", "program": "dft", "energy_above_hull_meV_per_atom": 0, "band_gap_eV": 1.03, "magnetic_order": "none"}, "notes_on_the_results": {"notes": ["With 2% less and more volume (steps of 0.02 in ln V), and the shape and atoms relaxed, the pressure changes by +0.71 and −0.64 GPa, which is a bulk modulus of 33.7 GPa. Each 1% of volume changes a by 0.44%, b by 0.28% and c by 0.29%.", "The r²SCAN gap changes by −43 meV when squeezed and by +44 meV when stretched, so dE/d ln V is 2.16 eV and dE/dP is −64.0 meV per GPa.", "The least direct gap changes by −38 meV when squeezed and by +37 meV when stretched, so its dE/d ln V is 1.87 eV and its dE/dP is −55.4 meV per GPa.", "The remaining notes are on the crystal's structure and ground state.", "The crystal's relaxation moved far from the starting structure.", "At its size, the gap in r²SCAN is typically 20 to 40% too narrow, by our tests, and can be under half the real one."]}, "run_times": {"this_property": ["r²SCAN relaxation in a fixed cell, 8 runs (24 atoms, 60 k-points): from 12 s (1 step) to 29 s (5 steps) on 16 vCPUs (AMD EPYC), summing to 2.5 min.", "r²SCAN single point with band energies, 3 runs (24 atoms, 18 k-points, bands at 36 k-points): 12 to 17 s each on 16 vCPUs (AMD EPYC), summing to 43 s.", "Together these used 51 vCPU-minutes."]}}